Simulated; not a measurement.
{"formula": "Ce(SH)2Cl", "space_group": "P2_1/m", "property": "band gap", "method": {"name": "HSE06, without phonons or spin–orbit coupling", "program": "dft", "known_error": "We have no test on such magnets, and in our tests on 44 magnetic insulators of 3d metals HSE06 missed the measured gap by 0.7 eV on average."}, "notes": ["Whether the gap is direct is judged in the zone of the magnetic cell, which is twice as large as the crystal's primitive cell and folds its bands.", "The remaining notes are on the crystal's structure and ground state.", "r²SCAN leaves the 4f electron of trivalent Ce at the Fermi level, which can make an insulator a metal. A partly filled 4f shell has several states in r²SCAN, and a calculation can end in one that is up to 0.1 eV per atom above the lowest.", "r²SCAN can choose the wrong magnetic order, or give one to a crystal that really has none."], "caution": "The crystal's structure or ground state is in some doubt; see the notes after the results.", "structure": {"cell": {"a": 7.761, "b": 4.376, "c": 7.754, "beta": 118.73}, "sites": [["Ce", "2e", 0.1638, 0.25, 0.3365], ["H", "2e", 0.2655, 0.25, 0.8996], ["H", "2e", 0.6048, 0.25, 0.8646], ["S", "2e", 0.1022, 0.25, 0.918], ["S", "2e", 0.5843, 0.25, 0.6827], ["Cl", "2e", 0.8077, 0.25, 0.3913]], "relaxed_in": "r²SCAN", "starting_structure": "a calculated one, made by putting other elements into a structure from the Materials Project or the Crystallography Open Database and relaxing it with the learned potential PET-OMat"}, "values": {"band_gap_eV": 3.66, "gap_type": "direct", "least_direct_gap_eV": 3.66}, "ground_state": {"method": "r²SCAN", "program": "dft", "energy_above_hull_meV_per_atom": 0, "band_gap_eV": 1.01, "magnetic_order": "antiferromagnetic", "kind_of_order_is_decided_in_this_method": false}, "notes_on_the_results": {"notes": ["The remaining notes are on the crystal's structure and ground state.", "The magnetic order is undecided, since the states that were compared may fill their orbitals differently.", "In its magnetic order, a distortion shifts atoms by up to 0.01 Å, which is averaged out in the structure that is given."]}, "run_times": {"this_property": ["HSE06 single point with band energies (24 atoms, 3×3×3 k-mesh, bands at 9 k-points, spin-polarised): 13 min on 32 vCPUs (Intel Xeon)."]}}